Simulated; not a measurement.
{"formula": "Ti2NiSi2", "space_group": "C2/m", "property": "orbital make-up of the electronic states", "method": {"name": "r²SCAN, with Löwdin's projections of the states", "program": "our DFT code", "known_error": "In our tests on 61 crystals, our DFT code and VASP agreed within 0.05 eV on a centre and 1 point on a share nine times in ten, but another choice of orbitals often changes a share by 10 to 60% of itself, and typically moves a centre by 0.1 eV, or by 0.3 for an early metal's d and 0.7 for a metal's p."}, "notes": ["Our DFT code projects the states on free atoms' orbitals, made orthogonal by Löwdin's method, and our own script averages over energy, so counts and shares are approximate.", "A shell's centre is the mean energy of the middle 80% of its filled states, over all its element's atoms, and its marks are the means around their 10% and 90% points. Its count includes its share of the bonds, so a formally empty shell has one too.", "Energies are from the Fermi level, and states are counted down to −12 eV, or −17 for Ti 3d and Si 3p. A shell may have gaps between its marks, so its centre is a mean and needn't be a level. Weight in a distant band can pull a mark far out, and the centre too.", "Densities of states are of both spins, and are converged to about 5%, except beside narrow peaks and in dips. Those at the Fermi level are averaged over about 0.1 eV, so beside a steep edge they take in its tail.", "The rest of the states lies in shells that aren't named, such as most elements' outer s, or in no orbital, as between the atoms. Most metals' empty p shells aren't projected on, so their neighbours' counts and shares take in part of that weight."], "structure": {"cell": {"a": 9.421, "b": 3.725, "c": 8.92, "beta": 117.95}, "sites": [["Ti", "4i", 0.0064, 0, 0.1774], ["Ti", "4i", 0.1868, 0, 0.5995], ["Ni", "4i", 0.2834, 0, 0.1396], ["Si", "4i", 0.3586, 0, 0.9285], ["Si", "4i", 0.4759, 0, 0.6187]], "relaxed_in": "r²SCAN", "starting_structure": "a calculated one from the Alexandria database"}, "values": {"filled_shells": {"Ti 3d": {"electrons_per_atom": 3.0, "centre_eV": -1.9, "lower_mark_eV": -5.4, "upper_mark_eV": -0.3}, "Ni 3d": {"electrons_per_atom": 8.9, "centre_eV": -2.74, "lower_mark_eV": -4.3, "upper_mark_eV": -1.2}, "Si 3p": {"electrons_per_atom": 3.2, "centre_eV": -3.83, "lower_mark_eV": -7.1, "upper_mark_eV": -1.4}}, "states_at_the_fermi_level_per_eV_per_atom": 0.67, "mean_states_per_eV_per_atom_in_ranges_from_the_fermi_level": {"−1.5 to 0 eV": 0.65, "−0.3 to 0 eV": 0.6, "0 to 0.3 eV": 0.69, "0 to 1.5 eV": 0.62}, "shares_at_the_fermi_level_percent": {"Ti 3d": 73, "Ni 3d": 13, "Si 3p": 8, "the rest": 6}, "states_at_the_fermi_level_per_eV_per_atom_of_its_element": {"Ti 3d": 1.21, "Ni 3d": 0.45, "Si 3p": 0.13}}, "ground_state": {"method": "r²SCAN", "program": "our DFT code", "energy_above_hull_meV_per_atom": 32, "magnetic_order": "none"}, "notes_on_the_results": {"notes": ["Within 1.5 eV of the Fermi level the density of states, per eV and atom and averaged over about 0.1 eV, is highest (0.89) at −0.65 eV. Within 1.5 eV of the Fermi level it is lowest (0.27) at +0.70 eV."]}, "run_times": {"this_property": ["Our DFT code, r²SCAN single point with density of states (10 atoms, 11×11×11 k-mesh, 20×20×20 k-mesh for the density of states): 91 s on 16 vCPUs (AMD EPYC)."]}}